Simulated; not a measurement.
{"formula": "BaPd3Si2", "space_group": "P6/mmm", "property": "relaxed structure and formation energy", "method": {"name": "r²SCAN", "program": "dft", "known_error": "On alloys and other crystals with few anions or none in our tests, it missed measured formation enthalpies by 0.05 eV per atom and volumes by 1.5% on average. Its competing phases and elements may have used any of our builds. Put on one zero, their energies agreed within 0.13 meV per atom in nine of ten, but about one magnetic run in fifty ended in another state."}, "notes": ["A learned potential took the relaxation's first steps, and DFT finished it. No distortion of lower symmetry was looked for, except any that an order of spins or orbitals brings, so the crystal may be unstable against one.", "The hull is built from a list of measured and predicted phases of these elements, in the same method. Most of those were relaxed by a learned potential and then loosely by DFT, which in a few left the potential's cell as it was.", "In our tests the cohesive energies of 22 transition metals missed by 0.4 eV per atom on average, and a compound carries its elements' errors in proportion.", "The states at the Fermi level are averaged over about 0.1 eV.", "The formation energy is relative to bcc Ba, fcc Pd (ferromagnetic in r²SCAN, unlike the real metal; the moments lower that metal by about 10 meV per Pd atom) and diamond Si.", "Our list of phases has no other structure of this formula, so none was compared."], "structure": {"cell": {"a": 6.069, "c": 3.537}, "sites": [["Ba", "1a", 0, 0, 0], ["Pd", "3g", 0.5, 0, 0.5], ["Si", "2c", "1/3", "2/3", 0]], "relaxed_in": "r²SCAN", "before_relaxation": {"source": "a calculated one from the Alexandria database", "space_group": "P6/mmm", "cell": {"a": 6.112, "c": 3.565}, "sites": [["Ba", "1a", 0, 0, 0], ["Pd", "3g", 0.5, 0, 0.5], ["Si", "2c", "1/3", "2/3", 0]]}}, "values": {"formation_energy_eV_per_atom": -0.665, "energy_above_hull_meV_per_atom": 88, "cohesive_energy_eV_per_atom": 4.61, "band_gap_eV": 0.0, "states_at_fermi_level_per_eV_per_atom": 0.59, "unenhanced_sommerfeld_coefficient_mJ_per_K2_per_mol_of_atoms": 1.4, "density_g_per_cm3": 7.55, "volume_Å3_per_atom": 18.8, "magnetic_order": "none", "dimensions_of_bonding": 3, "is_polar": false, "nearest_neighbours_Å": {"Pd–Si": 2.49, "Ba–Si": 3.5}, "neighbours": {"Ba": "6 Si at 3.50 Å, 12 Pd at 3.51 Å and 2 Ba at 3.54 Å", "Pd": "4 Si at 2.49 Å, 4 Pd at 3.03 Å and 4 Ba at 3.51 Å", "Si": "6 Pd at 2.49 Å, 3 Ba at 3.50 Å and 5 Si (3 at 3.50 and 2 at 3.54 Å)"}, "lowest_mixture_of_other_formulas": [{"formula": "BaPd5Si3", "space_group": "Cmcm", "share_of_atoms": 0.75, "formation_energy_eV_per_atom": -0.736, "structure_is_from": "Alexandria"}, {"formula": "BaPdSi", "space_group": "P2_13", "share_of_atoms": 0.25, "formation_energy_eV_per_atom": -0.803, "structure_is_from": "the Materials Project"}], "energy_above_that_mixture_meV_per_atom": 88}, "notes_on_the_results": {"notes": ["No lower state came from starting with parallel spins."]}, "run_times": {"relaxation_and_ground_state": ["The learned potential PET-MAD, first guess at the structure, which DFT may not use (6 atoms): 8 s on 4 vCPUs (AMD EPYC).", "r²SCAN single point, 5 runs (6 atoms): from 10 s (360 k-points, light settings) to 17 s (360 k-points, spin-polarised, light settings) on 4 vCPUs (Intel Xeon), summing to 73 s.", "r²SCAN relaxation (6 atoms, 490 k-points, 6 steps): 22 s on 4 vCPUs (Intel Xeon).", "r²SCAN single point with band energies (6 atoms, 539 k-points, bands at 184 k-points): 19 s on 4 vCPUs (Intel Xeon).", "Together these used 8.1 vCPU-minutes."]}}